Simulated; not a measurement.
{"formula": "Ca2FeTaO6", "space_group": "P2_1/m", "property": "magnetic ground state among collinear orders", "method": {"name": "r²SCAN+U (U = 2.5 eV on Fe)", "program": "dft", "known_error": "On oxides and halides with a U in our tests, it told rightly whether a magnet has a net moment or is an antiferromagnet in 158 of 184, missed measured ordered moments by 0.3 μB on average, and gave an order to 10 of 11 that really have none. Its competing phases and elements may have used any of our builds. Put on one zero, their energies agreed within 0.13 meV per atom in nine of ten, but about one magnetic run in fifty ended in another state."}, "notes": ["The moments are spins alone, and a site's is that within a sphere whose radius is about 0.4 of its atom's shortest bond.", "A label such as O3 counts that element's sites, in the structure's order.", "The values with spin–orbit coupling rest on a further run, with no atom moved and the spins started along c. All the others leave it out.", "In our tests on oxides, the gap in r²SCAN with a U missed measured ones by 0.5 eV on average, and was about as often too wide as too narrow."], "caution": "Some of these results are doubtful; see the notes after them.", "values": {"magnetic_order": "antiferromagnetic", "kind_of_order_is_decided_in_this_method": true, "net_moment_μB_per_formula_unit": 0.0, "site_moments_μB": {"Fe": [3.97, -3.97], "O3": [0.07, -0.07], "O4": [0.07, -0.07]}, "with_spin_orbit": {"sizes_of_spin_moments_μB": {"Fe": 3.97}}, "without_it_on_the_same_k_points": {"sizes_of_spin_moments_μB": {"Fe": 3.97}}, "list_of_orders": [{"order": "the ground state's order (spins opposed in all of the Fe–Fe pairs at 3.86 Å, none at 5.43 Å and all at 5.60 Å)", "energy_meV_per_magnetic_atom": -95}, {"order": "spins opposed in all of the Fe–Fe pairs at 3.86 Å, all at 5.43 Å and none at 5.60 Å", "energy_meV_per_magnetic_atom": -95}, {"order": "spins opposed in all of the Fe–Fe pairs at 3.86 Å, all at 5.43 Å and all at 5.60 Å", "energy_meV_per_magnetic_atom": -88}, {"order": "spins opposed in all of the Fe–Fe pairs at 3.86 Å, none at 5.43 Å and none at 5.60 Å", "energy_meV_per_magnetic_atom": -85}, {"order": "parallel spins", "energy_meV_per_magnetic_atom": 0}]}, "structure": {"cell": {"a": 5.433, "b": 7.72, "c": 5.597, "beta": 90.21}, "sites": [["Ca", "2e", 0.0126, 0.25, 0.4364], ["Ca", "2e", 0.493, 0.25, 0.9589], ["Fe", "2a", 0, 0, 0], ["Ta", "2d", 0.5, 0, 0.5], ["O", "2e", 0.5922, 0.25, 0.5283], ["O", "2e", 0.9132, 0.25, 0.0272], ["O", "4f", 0.2084, 0.0456, 0.6972], ["O", "4f", 0.3042, 0.0476, 0.2104]], "relaxed_in": "r²SCAN+U (U = 2.5 eV on Fe)", "starting_structure": "a calculated one from the Materials Project"}, "ground_state": {"method": "r²SCAN+U", "program": "dft", "energy_above_hull_meV_per_atom": 16}, "notes_on_the_results": {"notes": ["By their coarse meshes of k-points, the list's energies can be several meV off.", "The crystal lies 16 meV per atom above another structure of this formula, one built by analogy with a form of Sr₂FeTaO₆, in space group P2_1/c.", "Spins are opposed in all of the Fe–Fe pairs at 3.86 Å and in none at 5.43 Å. The pairs that O bridges at over 140° are Fe–O–Fe at 3.86 Å (151°), all opposed.", "This is the lowest state found from 13 collinear starts. The list's distances and energies, per Fe, are from rougher runs with fewer k-points, on the structure relaxed from parallel spins. With the two compared states relaxed and with the full k-points, this state lies 97 meV per Fe below parallel spins. The list leaves out further states, from −55 up."]}}